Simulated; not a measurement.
{"material": "amorphous SiO₂/largely crystalline HfO₂ with an oxide layer of 75% Pa and 25% Eu", "family": "dipole layers between amorphous silica and largely crystalline hafnia", "design": {"dopant": "Pa", "codopant": "Eu", "share": 25}, "added_cations_1e14_per_cm2": {"Eu": 1.81, "Pa": 5.44}, "method": "Learned potentials made this structure. NEP89 quenched the two films, and PET-MAD relaxed them, and then, with every mass set to 25 u, melted the middle of the stack at 5000 K, held it at 3200 K for 4.5 ps, cooled it to 1400 K in 9 ps and then to 100 K, and relaxed it. r²SCAN in VASP at 420 eV (PAW, Γ point, dipole correction) then relaxed it for up to 12 steps, towards 0.12 eV/Å. Atoms tagged 0 stayed where the potentials put them, and those tagged 2 moved as one body. A threshold shift is the vacuum step of a blank, which is the same stack with a layer of HfO₂, less this stack's. The learned potential is poor for open 4f shells, so it melted Y in place of Eu, and only the DFT relaxation tells the two apart. There Eu is trivalent, with its 4f electrons held in the core, so their levels are left out of the gap. Our DFT code has no PAW file of Eu, Gd or Yb with 4f in the core, so VASP calculated these cells. The undoped ones are our DFT code's.", "check_against_measurements": "This method missed its check: for six elements, differences between mean shifts were 0.32 V off, where 0.25 was allowed and predicting no change gives 0.44. That supports a large change's direction, and not its size. The other quantities are unchecked. No measured shift was compared for Eu. No measured shift was compared for Pa.", "limits": "There is no silicon channel, gate metal or fixed charge, and the layer was put at the interface by hand. The potentials have no explicit long-range electrostatics. PET-MAD's energies favour large dipoles more than r²SCAN's do, so it probably exaggerates differences between layers. The slab's free faces can set its gap. The melt's height is fixed by an assumed volume for each oxide, which the added thickness mostly repeats.", "note": "This is one small glass. Its step scatters from glass to glass by 0.6 to 1.2 V, depending on the layer, so only the mean of many is a prediction. A state's shares are of its weight inside VASP's PAW spheres, and another division would give other shares.", "zero_of_the_shifts": "The blank only adds HfO₂ to HfO₂, which should shift nothing, yet its vacuum step lies 0.26 ± 0.05 V from that of the stack with no layer, for an unknown cause. So the zero of these shifts is unsure by about that much, and those from the blank were mostly more negative than the measured ones.", "threshold_shift_of_all_cells_V": {"mean": -0.34, "standard_error": 0.055, "cells": 128, "mean_from_the_stack_with_no_layer": -0.075}, "r2SCAN": {"vacuum_step_hafnia_less_silica_eV": -1.37, "slab_gap_eV": 2.703, "highest_filled_state_shares": {"Si": 0.0, "O": 0.95, "Hf": 0.05, "Pa": 0.0, "Eu": 0.0}, "lowest_empty_state_shares": {"Si": 0.0, "O": 0.02, "Hf": 0.0, "Pa": 0.98, "Eu": 0.0}, "threshold_shift_V": -0.652, "largest_force_left_eV_per_angstrom": 0.238, "dopants": {"Eu": {"effective_coordination_number": 6.1, "oxygen_bond_angstrom": 2.341, "share_of_its_oxygens_on_Si": 0.92, "share_of_its_oxygens_on_Hf": 0.0}, "Pa": {"effective_coordination_number": 5.24, "oxygen_bond_angstrom": 2.187, "share_of_its_oxygens_on_Si": 0.36, "share_of_its_oxygens_on_Hf": 0.54}}, "Si_O_Si_bridges": 39, "oxygens_on_one_Si": 18, "O_O_bonds": 0}, "structure_from_the_learned_potentials": {"cell_angstrom": [10.5, 10.5, 30.0], "elements": "Si O Si O Si O Si Si O O O Si O Si O O O Si O O O O Si O Si O O O O Si O O O O O O Si Si Si Si Si O O O O O Si O O O O O O O O O Si O O O Si Si O O O Si O Si O O Si Si O O Hf Hf O O Hf O Hf O O O O Hf Hf O Hf O Hf O O Hf O O O O O Hf O Hf O O O O Hf O O O O Hf O O Hf O O Hf Hf O O Hf O Hf Hf O Hf O O O Hf O O O Hf O O O O O O Hf Hf O O O O Pa O O O O Pa O Pa Pa O Eu Pa O Pa O O O O Eu O O O O", "tags": "01010000111111011111110110011001001011101000011110000010000101001101001012122112212112211222111221112121111122121111221112221212122122122212122211111111111111111111111111", "positions_angstrom": [[3.743, 9.258, 7.388], [5.01, 3.861, 10.965], [0.996, 9.025, 6.547], [3.529, 1.663, 10.749], [5.669, 6.847, 7.554], [3.729, 0.395, 7.602], [1.188, 6.043, 6.227], [9.689, 3.949, 5.996], [8.04, 0.314, 12.887], [1.633, 8.355, 12.71], [7.868, 3.292, 13.521], [8.723, 1.035, 9.419], [1.029, 7.691, 10.28], [1.641, 4.409, 10.965], [6.398, 7.084, 8.979], [10.2, 5.749, 16.736], [2.503, 0.407, 12.852], [5.102, 4.283, 16.042], [0.208, 4.68, 10.087], [8.862, 10.148, 10.29], [3.541, 7.123, 16.414], [0.983, 3.537, 12.111], [3.985, 4.706, 6.349], [8.044, 3.765, 16.326], [6.939, 7.402, 12.577], [5.349, 4.508, 5.423], [6.988, 3.467, 7.256], [9.023, 1.897, 10.865], [6.408, 2.807, 18.95], [10.188, 5.199, 8.662], [9.614, 4.097, 7.623], [0.013, 10.493, 12.434], [8.946, 6.193, 8.946], [3.477, 3.138, 6.587], [2.224, 5.835, 11.548], [4.702, 2.614, 8.669], [3.243, 0.248, 11.368], [7.856, 9.826, 14.196], [4.032, 3.032, 10.077], [4.295, 1.884, 7.284], [8.75, 3.382, 14.883], [2.595, 9.152, 6.239], [4.532, 5.652, 7.599], [8.241, 4.316, 5.29], [0.747, 9.041, 8.157], [2.637, 3.85, 9.837], [1.211, 7.086, 11.778], [6.971, 0.163, 15.281], [10.351, 6.464, 12.396], [8.18, 1.117, 6.252], [0.695, 7.567, 5.88], [9.844, 1.242, 8.262], [0.072, 10.287, 6.058], [0.232, 5.026, 5.41], [2.087, 10.06, 10.446], [2.716, 5.594, 5.824], [6.854, 4.629, 6.105], [5.634, 1.477, 6.472], [7.288, 1.22, 8.663], [7.616, 7.664, 11.115], [9.772, 1.103, 6.61], [9.149, 0.422, 11.723], [5.046, 8.304, 7.052], [3.22, 8.6, 8.781], [7.596, 5.117, 10.881], [7.628, 6.471, 9.946], [6.85, 6.189, 6.615], [1.747, 8.843, 9.427], [0.929, 5.877, 7.838], [10.278, 2.436, 5.812], [1.294, 9.867, 13.212], [7.044, 1.832, 7.167], [5.102, 2.319, 13.395], [2.981, 3.082, 22.697], [8.376, 5.434, 17.488], [1.733, 6.574, 24.283], [5.836, 4.828, 24.707], [7.03, 10.301, 19.465], [2.375, 10.09, 20.591], [0.586, 4.825, 24.71], [1.733, 3.076, 24.283], [9.806, 3.477, 18.639], [8.231, 3.076, 22.697], [6.743, 8.735, 13.58], [3.352, 1.034, 15.521], [9.644, 8.324, 23.179], [6.983, 3.076, 24.284], [1.356, 3.57, 16.874], [3.145, 2.869, 20.592], [0.588, 8.325, 24.703], [4.395, 8.328, 23.179], [5.51, 10.078, 22.894], [4.339, 4.662, 21.001], [2.783, 6.268, 20.461], [7.967, 6.421, 13.428], [0.588, 1.327, 24.706], [8.23, 6.579, 22.696], [9.481, 1.52, 21.039], [1.706, 6.342, 18.659], [1.795, 5.678, 16.687], [3.029, 4.83, 24.655], [8.971, 10.368, 20.148], [0.259, 6.573, 22.894], [9.0, 0.871, 18.202], [3.784, 3.302, 18.704], [4.336, 9.163, 14.967], [3.096, 2.488, 16.933], [9.369, 8.385, 20.919], [0.261, 3.077, 22.893], [2.979, 10.076, 22.695], [9.608, 2.076, 15.382], [9.646, 4.824, 23.18], [6.662, 7.722, 20.433], [1.697, 7.986, 20.687], [10.478, 3.286, 20.452], [0.938, 8.503, 17.218], [8.28, 1.33, 24.655], [1.732, 10.075, 24.28], [10.36, 2.124, 17.214], [7.328, 5.302, 19.345], [1.718, 4.448, 20.587], [9.646, 1.327, 23.179], [5.837, 1.326, 24.709], [6.981, 6.577, 24.282], [5.448, 4.663, 19.207], [3.03, 8.326, 24.654], [0.438, 7.948, 19.08], [3.029, 1.328, 24.648], [1.587, 1.056, 17.375], [8.277, 4.828, 24.652], [4.395, 4.828, 23.18], [9.516, 4.94, 21.091], [8.28, 8.327, 24.655], [8.229, 10.078, 22.698], [8.294, 6.615, 20.601], [5.509, 3.077, 22.895], [2.98, 6.577, 22.696], [5.838, 8.329, 24.706], [4.957, 0.428, 17.686], [0.257, 10.076, 22.893], [4.112, 8.6, 21.061], [4.397, 1.326, 23.178], [6.983, 10.077, 24.284], [5.509, 6.579, 22.892], [3.132, 9.515, 18.803], [9.214, 6.941, 18.808], [4.381, 6.502, 19.251], [9.746, 6.783, 14.656], [5.98, 8.336, 17.329], [3.462, 4.401, 16.129], [7.746, 6.698, 16.112], [1.27, 9.803, 14.818], [4.886, 0.516, 13.955], [0.433, 9.941, 19.622], [5.466, 7.305, 15.617], [2.516, 9.626, 16.512], [5.27, 2.7, 16.286], [6.048, 4.468, 12.622], [6.745, 1.268, 17.68], [4.616, 10.111, 11.922], [5.289, 8.753, 19.319], [9.784, 4.564, 14.369], [1.519, 1.767, 20.338], [1.288, 6.613, 15.005], [5.525, 5.116, 14.751], [9.432, 4.299, 12.088], [5.748, 5.185, 17.245], [9.124, 8.944, 14.618], [3.973, 1.089, 20.98], [5.531, 6.673, 12.685]]}, "structure_after_r2SCAN": {"cell_angstrom": [10.5, 10.5, 30.0], "elements": "Si O Si O Si O Si Si O O O Si O Si O O O Si O O O O Si O Si O O O O Si O O O O O O Si Si Si Si Si O O O O O Si O O O O O O O O O Si O O O Si Si O O O Si O Si O O Si Si O O Hf Hf O O Hf O Hf O O O O Hf Hf O Hf O Hf O O Hf O O O O O Hf O Hf O O O O Hf O O O O Hf O O Hf O O Hf Hf O O Hf O Hf Hf O Hf O O O Hf O O O Hf O O O O O O Hf Hf O O O O Pa O O O O Pa O Pa Pa O Eu Pa O Pa O O O O Eu O O O O", "tags": "01010000111111011111110110011001001011101000011110000010000101001101001012122112212112211222111221112121111122121111221112221212122122122212122211111111111111111111111111", "positions_angstrom": [[3.743, 9.258, 7.388], [4.803, 3.916, 10.96], [0.996, 9.025, 6.547], [3.509, 1.612, 10.696], [5.669, 6.847, 7.554], [3.729, 0.395, 7.602], [1.188, 6.043, 6.227], [9.689, 3.949, 5.996], [8.009, 0.082, 12.853], [1.713, 8.253, 12.637], [7.912, 2.962, 13.459], [8.717, 0.981, 9.402], [1.021, 7.612, 10.255], [1.616, 4.326, 10.915], [6.398, 7.084, 8.979], [10.085, 5.548, 16.684], [2.489, 0.321, 12.794], [4.9, 3.952, 15.93], [0.18, 4.661, 10.085], [8.82, 10.051, 10.217], [3.426, 6.745, 16.208], [0.993, 3.416, 12.051], [3.985, 4.706, 6.349], [7.767, 3.597, 16.157], [6.915, 7.213, 12.599], [5.349, 4.508, 5.423], [6.988, 3.467, 7.256], [9.006, 1.782, 10.887], [6.223, 2.596, 18.826], [10.188, 5.199, 8.662], [9.614, 4.097, 7.623], [-0.019, 10.319, 12.346], [8.946, 6.193, 8.946], [3.477, 3.138, 6.587], [2.203, 5.735, 11.521], [4.702, 2.614, 8.669], [3.219, 0.193, 11.295], [7.833, 9.643, 14.2], [3.945, 3.004, 10.029], [4.295, 1.884, 7.284], [8.689, 3.151, 14.878], [2.595, 9.152, 6.239], [4.532, 5.652, 7.599], [8.241, 4.316, 5.29], [0.747, 9.041, 8.157], [2.531, 3.755, 9.723], [1.197, 6.988, 11.754], [6.919, -0.002, 15.258], [10.336, 6.412, 12.428], [8.18, 1.117, 6.252], [0.695, 7.567, 5.88], [9.844, 1.242, 8.262], [0.072, 10.287, 6.058], [0.232, 5.026, 5.41], [2.025, 10.024, 10.419], [2.716, 5.594, 5.824], [6.854, 4.629, 6.105], [5.634, 1.477, 6.472], [7.288, 1.22, 8.663], [7.549, 7.553, 11.147], [9.772, 1.103, 6.61], [9.101, 0.268, 11.681], [5.046, 8.304, 7.052], [3.22, 8.6, 8.781], [7.543, 5.018, 10.797], [7.604, 6.408, 9.922], [6.85, 6.189, 6.615], [1.732, 8.785, 9.417], [0.929, 5.877, 7.838], [10.278, 2.436, 5.812], [1.287, 9.753, 13.106], [7.044, 1.832, 7.167], [5.112, 2.079, 13.317], [2.474, 2.83, 22.53], [8.248, 5.103, 17.44], [1.225, 6.322, 24.117], [5.328, 4.577, 24.541], [6.786, 9.995, 19.241], [2.041, 9.634, 20.426], [0.079, 4.573, 24.543], [1.226, 2.824, 24.117], [9.4, 3.393, 18.432], [7.723, 2.824, 22.531], [6.719, 8.535, 13.621], [3.282, 0.732, 15.375], [9.137, 8.072, 23.013], [6.475, 2.825, 24.117], [1.256, 3.254, 16.95], [2.618, 2.696, 20.366], [0.081, 8.073, 24.537], [3.888, 8.076, 23.012], [5.002, 9.826, 22.727], [3.898, 4.391, 20.842], [2.462, 6.018, 20.316], [7.943, 6.176, 13.368], [0.08, 1.075, 24.54], [7.722, 6.328, 22.53], [9.158, 1.266, 20.889], [1.566, 6.081, 18.448], [1.703, 5.309, 16.529], [2.522, 4.578, 24.489], [8.698, 10.094, 19.994], [-0.249, 6.321, 22.727], [8.765, 0.682, 18.144], [3.571, 3.044, 18.616], [4.246, 8.9, 14.877], [3.0, 2.096, 16.859], [8.935, 8.185, 20.848], [-0.247, 2.825, 22.726], [2.472, 9.824, 22.529], [9.548, 1.916, 15.531], [9.138, 4.573, 23.014], [6.299, 7.498, 20.362], [1.273, 7.644, 20.477], [9.998, 3.113, 20.284], [0.741, 8.224, 16.902], [7.772, 1.078, 24.488], [1.224, 9.823, 24.114], [10.332, 1.837, 17.344], [7.017, 5.16, 19.154], [1.265, 4.302, 20.502], [9.138, 1.075, 23.013], [5.33, 1.075, 24.542], [6.474, 6.326, 24.116], [5.166, 4.398, 19.096], [2.522, 8.075, 24.487], [0.241, 7.638, 18.722], [2.522, 1.076, 24.482], [1.514, 0.672, 17.18], [7.769, 4.576, 24.485], [3.888, 4.576, 23.014], [9.037, 4.727, 20.946], [7.773, 8.075, 24.489], [7.722, 9.826, 22.531], [7.964, 6.429, 20.455], [5.002, 2.825, 22.728], [2.473, 6.325, 22.53], [5.331, 8.078, 24.54], [4.646, 0.276, 17.666], [-0.251, 9.824, 22.727], [3.656, 8.303, 20.908], [3.89, 1.075, 23.011], [6.476, 9.825, 24.118], [5.001, 6.327, 22.726], [2.828, 9.102, 18.622], [9.004, 6.701, 18.715], [4.151, 6.268, 19.187], [9.68, 6.581, 14.673], [5.65, 8.04, 17.222], [3.259, 3.946, 15.898], [7.562, 6.418, 16.06], [1.186, 9.642, 14.701], [4.832, 0.275, 13.894], [0.148, 9.618, 19.443], [5.366, 6.968, 15.431], [2.44, 9.297, 16.321], [5.154, 2.387, 16.215], [6.045, 4.203, 12.595], [6.543, 1.021, 17.586], [4.578, 9.999, 11.828], [4.988, 8.449, 19.18], [9.692, 4.372, 14.385], [0.974, 1.88, 19.554], [1.207, 6.249, 14.872], [5.39, 4.796, 14.68], [9.397, 4.129, 12.051], [5.369, 4.904, 17.155], [9.082, 8.755, 14.641], [3.28, 0.848, 20.794], [5.49, 6.524, 12.844]]}, "run_times": ["melt and quench of 2 cells with the learned potential PET-MAD, 64 runs (170 atoms): 2,748 to 5,863 s each on 4 vCPUs (AMD EPYC, Intel Xeon).", "r²SCAN relaxation in VASP, 128 runs (170 atoms): 1,240 to 6,112 s each on 16 vCPUs (AMD EPYC, Intel Xeon).", "HSE06 single point in VASP, 4 runs (170 atoms): 1,778 to 3,280 s each on 16 vCPUs (AMD EPYC)."]}